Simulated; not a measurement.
{"material": "amorphous Sc₀.₈La₀.₂O₁.₅ on GaN", "family": "amorphous insulators on GaN and silicon carbide", "design": {"channel": "GaN", "host": "Sc", "guest": "La", "share": 0.2, "nitrogen": 0}, "what": "one cell of amorphous Sc₀.₈La₀.₂O₁.₅", "formula": "La8Sc32O60", "method": "Quenched from the melt with the learned potential PET-MAD, which also gave the vibrations, and relaxed with its cell in r²SCAN (our DFT code). The gap with vibrations is from one snapshot, so its difference from the gap at rest is noisy. A gap is at Γ. It passes over one filled level for every 20 anions, and up to as many empty ones that are spread over fewer than ten atoms. Our DFT code is version 0.2.0, and VASP is version 6.6.1, in our patched build r10. PET-MAD gives forces in two ways, as the gradient of its energy and by a quicker direct prediction, which needn't agree with it. This cell was quenched with the gradient, and the glasses in the method's own check against measurements with the direct forces. The optical permittivity is from r²SCAN in VASP.", "check_against_measurements": {"summary": "Barriers for holes were compared with 18 photoemission values from three groups, mostly of simple oxides on GaN. A change of insulator within one group's values was 0.63 eV off, against 1.03 eV for predicting no change, but among the metal oxides alone it was hardly better than predicting no change. Barriers for electrons failed the same check (1.6 eV off, no better than no change), and oxynitrides, the interface's own dipole and the other properties are unchecked.", "properties": {"barrier for holes": {"bar": "missed, with an error in a change of 0.63 eV, where 0.5 was allowed and predicting no change gives 1.03", "least_change_taken_as_resolved": "0.65 eV"}}, "failed": {"barrier for electrons": "an error in a change of 1.63 eV, against a bar of 0.50 and 1.60 for predicting no change"}}, "known_limit": "Against 12 measured cases on GaN and SiC, ten of this method's conduction edges were within about 0.8 eV, as often high as low. MgO's was about 3 eV too low, and that of an oxide of Al and Ti 1.5 eV too high. So a change in the barrier for electrons between insulators was no better than predicting none.", "caveats": ["By our own rule, a cell is partly crystallised if its cations' strongest Bragg peak is over half a perfect crystal's. Glassy ones have 0.15 to 0.4 of it, and some lie between.", "The hybrid's gaps of these glasses can miss those of real films by about 2 eV either way. Silica's is 9.9 eV against a measured 8.9 (Afanas'ev and Stesmans, 2000), and MgO's barriers on GaN are 2.3 eV for holes and 0.1 for electrons, against a measured 1.2 and 2.8 (Supardan and colleagues, 2019)."], "quench_ps": 13.8, "partly_crystallised": false, "density_g_cm3": 4.237, "optical_permittivity_zz": 4.139, "gap_ev": {"r2scan": 4.361, "hse06": 5.451, "dielectric_dependent_pbe0": 6.127, "dielectric_dependent_pbe0_with_vibrations": 5.855}, "cations": {"La": {"anions_around": 6.75, "median_bond_angstrom": 2.449}, "Sc": {"anions_around": 5.625, "median_bond_angstrom": 2.098}}, "largest_force_left_ev_angstrom": 0.049, "structure_from_learned_potential": {"lattice_angstrom": [[11.124, 0.0, 0.0], [0.0, 11.124, 0.0], [0.0, 0.0, 11.124]], "sites_fractional": [["O", 0.2935, 0.2725, 0.334], ["Sc", 0.7223, 0.1485, 0.6162], ["Sc", 0.6286, 0.656, 0.3854], ["Sc", 0.6535, 0.1849, 0.1591], ["O", 0.4491, 0.5273, 0.6625], ["O", 0.3275, 0.9995, 0.0096], ["O", 0.6265, 0.2895, 0.5557], ["Sc", 0.4412, 0.9685, 0.1464], ["La", 0.1862, 0.1525, 0.8606], ["Sc", 0.1118, 0.6115, 0.5298], ["O", 0.4985, 0.5021, 0.4017], ["O", 0.1428, 0.823, 0.252], ["Sc", 0.297, 0.388, 0.687], ["Sc", 0.164, 0.2795, 0.1953], ["O", 0.0598, 0.0165, 0.9677], ["O", 0.0436, 0.3487, 0.3101], ["O", 0.9132, 0.8571, 0.1403], ["O", 0.1853, 0.6411, 0.031], ["Sc", 0.9776, 0.7823, 0.3025], ["O", 0.7337, 0.5308, 0.2797], ["Sc", 0.3751, 0.592, 0.5011], ["La", 0.3241, 0.4559, 0.9851], ["O", 0.9541, 0.6696, 0.4453], ["O", 0.8196, 0.3293, 0.3626], ["O", 0.3537, 0.0397, 0.7589], ["Sc", 0.1384, 0.3217, 0.4765], ["O", 0.6923, 0.7898, 0.4945], ["Sc", 0.9155, 0.4872, 0.3559], ["O", 0.4799, 0.5204, 0.1425], ["Sc", 0.1708, 0.6094, 0.2082], ["O", 0.1821, 0.2887, 0.0213], ["O", 0.2454, 0.5303, 0.8035], ["Sc", 0.1016, 0.6363, 0.851], ["O", 0.7096, 0.5747, 0.7616], ["O", 0.2425, 0.4656, 0.5267], ["O", 0.6274, 0.0814, 0.7713], ["O", 0.3106, 0.0018, 0.2923], ["Sc", 0.9254, 0.1894, 0.3445], ["O", 0.0139, 0.786, 0.9016], ["O", 0.382, 0.2477, 0.6022], ["O", 0.878, 0.9117, 0.6617], ["Sc", 0.4668, 0.1908, 0.7488], ["Sc", 0.6234, 0.6902, 0.865], ["O", 0.0834, 0.1457, 0.4526], ["Sc", 0.1318, 0.0084, 0.3339], ["O", 0.0243, 0.6272, 0.6838], ["La", 0.1744, 0.8563, 0.0407], ["O", 0.633, 0.7681, 0.244], ["O", 0.6068, 0.0257, 0.5171], ["La", 0.9554, 0.4081, 0.7249], ["O", 0.9902, 0.6062, 0.2178], ["O", 0.5666, 0.3193, 0.2548], ["Sc", 0.4076, 0.4127, 0.2782], ["O", 0.2417, 0.6467, 0.3753], ["O", 0.4534, 0.6397, 0.9235], ["O", 0.1461, 0.9017, 0.4902], ["O", 0.8313, 0.0507, 0.9372], ["O", 0.8075, 0.1082, 0.2175], ["O", 0.5422, 0.8656, 0.0006], ["Sc", 0.675, 0.9688, 0.9118], ["O", 0.5835, 0.3279, 0.805], ["O", 0.5129, 0.8017, 0.742], ["O", 0.3463, 0.2933, 0.838], ["O", 0.7117, 0.5292, 0.5222], ["O", 0.1315, 0.3036, 0.6849], ["Sc", 0.9286, 0.033, 0.0956], ["Sc", 0.6622, 0.3902, 0.4094], ["Sc", 0.3121, 0.8239, 0.3693], ["Sc", 0.5348, 0.8656, 0.5699], ["O", 0.9471, 0.9453, 0.3724], ["La", 0.4306, 0.1284, 0.4316], ["Sc", 0.9504, 0.9374, 0.8288], ["O", 0.0924, 0.0015, 0.7147], ["La", 0.8293, 0.7067, 0.6315], ["O", 0.269, 0.7111, 0.6093], ["Sc", 0.7063, 0.2313, 0.8891], ["O", 0.2513, 0.4522, 0.1882], ["O", 0.973, 0.5281, 0.9022], ["La", 0.7239, 0.9504, 0.3506], ["Sc", 0.3668, 0.665, 0.765], ["O", 0.0567, 0.1186, 0.2062], ["Sc", 0.9906, 0.003, 0.5535], ["O", 0.8468, 0.1136, 0.4963], ["O", 0.7627, 0.8099, 0.8698], ["O", 0.3755, 0.9398, 0.5241], ["O", 0.7221, 0.3222, 0.0486], ["O", 0.6757, 0.6172, 0.0292], ["O", 0.2684, 0.8117, 0.8302], ["Sc", 0.4101, 0.9139, 0.8699], ["O", 0.8189, 0.2539, 0.7448], ["O", 0.5573, 0.0561, 0.2579], ["O", 0.5995, 0.1115, 0.0082], ["Sc", 0.5196, 0.7061, 0.1102], ["Sc", 0.615, 0.4489, 0.6716], ["La", 0.8771, 0.6729, 0.0284], ["O", 0.0061, 0.4472, 0.516], ["Sc", 0.2403, 0.9028, 0.6463], ["O", 0.4677, 0.7407, 0.4452], ["O", 0.3818, 0.7992, 0.1864], ["Sc", 0.6539, 0.4647, 0.1321]]}, "structure_after_r2scan": {"lattice_angstrom": [[11.269, -0.125, -0.146], [-0.125, 10.932, -0.111], [-0.146, -0.111, 11.171]], "sites_fractional": [["O", 0.2929, 0.273, 0.3336], ["Sc", 0.7246, 0.1478, 0.6162], ["Sc", 0.6245, 0.656, 0.3906], ["Sc", 0.6549, 0.1858, 0.1566], ["O", 0.4499, 0.5279, 0.6628], ["O", 0.3218, 0.9993, 0.0147], ["O", 0.6314, 0.2877, 0.549], ["Sc", 0.4324, 0.9686, 0.1554], ["La", 0.19, 0.1492, 0.8603], ["Sc", 0.113, 0.6144, 0.5271], ["O", 0.4975, 0.4992, 0.4046], ["O", 0.1406, 0.8184, 0.254], ["Sc", 0.3006, 0.3848, 0.6882], ["Sc", 0.1634, 0.279, 0.1946], ["O", 0.0518, 0.0237, 0.9642], ["O", 0.0431, 0.3467, 0.3066], ["O", 0.9243, 0.8523, 0.1299], ["O", 0.1784, 0.6453, 0.0314], ["Sc", 0.9739, 0.7786, 0.2962], ["O", 0.7329, 0.5326, 0.2852], ["Sc", 0.3743, 0.59, 0.5017], ["La", 0.3186, 0.461, 0.9873], ["O", 0.9548, 0.6665, 0.4391], ["O", 0.8187, 0.3261, 0.3567], ["O", 0.3541, 0.035, 0.7668], ["Sc", 0.1387, 0.322, 0.4726], ["O", 0.6891, 0.7904, 0.5023], ["Sc", 0.9177, 0.4859, 0.3488], ["O", 0.4806, 0.5227, 0.1426], ["Sc", 0.1681, 0.6118, 0.2073], ["O", 0.1851, 0.2861, 0.0218], ["O", 0.2449, 0.5303, 0.8007], ["Sc", 0.108, 0.6448, 0.8438], ["O", 0.7093, 0.5753, 0.7628], ["O", 0.2428, 0.4652, 0.5302], ["O", 0.6296, 0.0802, 0.7671], ["O", 0.3089, 0.0016, 0.2961], ["Sc", 0.9244, 0.1853, 0.3436], ["O", 0.0083, 0.7869, 0.8942], ["O", 0.3934, 0.2465, 0.6105], ["O", 0.8743, 0.9144, 0.6589], ["Sc", 0.4706, 0.1893, 0.7599], ["Sc", 0.6232, 0.6884, 0.8663], ["O", 0.0808, 0.1438, 0.4536], ["Sc", 0.1317, 0.0071, 0.3373], ["O", 0.0292, 0.6333, 0.6782], ["La", 0.1613, 0.863, 0.0448], ["O", 0.6328, 0.7694, 0.2513], ["O", 0.6066, 0.026, 0.516], ["La", 0.9651, 0.4024, 0.7175], ["O", 0.988, 0.5997, 0.2107], ["O", 0.5663, 0.321, 0.25], ["Sc", 0.4099, 0.4121, 0.2737], ["O", 0.24, 0.6454, 0.3776], ["O", 0.4529, 0.6432, 0.9253], ["O", 0.1451, 0.9002, 0.4912], ["O", 0.8245, 0.056, 0.9383], ["O", 0.8059, 0.1031, 0.2137], ["O", 0.5391, 0.8715, 0.0088], ["Sc", 0.6687, 0.9705, 0.9084], ["O", 0.5931, 0.3279, 0.8021], ["O", 0.51, 0.8053, 0.7494], ["O", 0.352, 0.2973, 0.8427], ["O", 0.7095, 0.5311, 0.5244], ["O", 0.1377, 0.2973, 0.6798], ["Sc", 0.9246, 0.0326, 0.094], ["Sc", 0.666, 0.3896, 0.406], ["Sc", 0.3128, 0.8232, 0.3731], ["Sc", 0.5339, 0.8684, 0.5765], ["O", 0.9454, 0.9431, 0.3692], ["La", 0.4361, 0.1335, 0.4355], ["Sc", 0.9426, 0.9405, 0.828], ["O", 0.0918, 0.9982, 0.7147], ["La", 0.8293, 0.7022, 0.6319], ["O", 0.2737, 0.7139, 0.6088], ["Sc", 0.7152, 0.2342, 0.891], ["O", 0.2515, 0.4551, 0.1893], ["O", 0.9808, 0.5259, 0.8903], ["La", 0.7201, 0.9504, 0.3546], ["Sc", 0.3685, 0.6637, 0.7643], ["O", 0.0563, 0.1132, 0.2074], ["Sc", 0.9908, 0.0011, 0.5532], ["O", 0.8474, 0.1133, 0.4958], ["O", 0.7597, 0.8129, 0.8691], ["O", 0.376, 0.9434, 0.5288], ["O", 0.7279, 0.3272, 0.0532], ["O", 0.6761, 0.621, 0.0313], ["O", 0.261, 0.8047, 0.8333], ["Sc", 0.403, 0.9084, 0.8803], ["O", 0.8247, 0.2512, 0.746], ["O", 0.5572, 0.0595, 0.257], ["O", 0.598, 0.121, 0.9992], ["Sc", 0.521, 0.7102, 0.1111], ["Sc", 0.6132, 0.447, 0.6674], ["La", 0.8821, 0.6625, 0.0158], ["O", 0.0089, 0.4455, 0.5112], ["Sc", 0.2408, 0.9036, 0.6478], ["O", 0.4667, 0.7419, 0.4479], ["O", 0.3823, 0.7955, 0.193], ["Sc", 0.6531, 0.4686, 0.1338]]}, "run_times": ["r²SCAN and HSE06 on the channel's crystal in our DFT code (4 atoms): 11 s on 16 vCPUs (Intel Xeon).", "melt and quench of the insulator on the channel with PET-MAD, 10 runs (287 atoms): 689 to 2,045 s each on 16 vCPUs (AMD EPYC, Intel Xeon).", "r²SCAN relaxation of the stack in our DFT code, 10 runs (377 atoms): 352 to 1,118 s each on 16 vCPUs (AMD EPYC, Intel Xeon).", "melt, quench and vibrations of the glass with PET-MAD, on its energy's gradient, 6 runs (100 atoms): 3,072 to 4,235 s each on 4 vCPUs (AMD EPYC).", "r²SCAN relaxation of the glass in our DFT code, 6 runs (100 atoms): 103 to 663 s each on 16 vCPUs (AMD EPYC, Intel Xeon).", "levels of the glass in our DFT code, once with HSE06 and twice with dielectric-dependent PBE0, 6 runs (100 atoms): 262 to 546 s each on 16 vCPUs (AMD EPYC, Intel Xeon)."]}